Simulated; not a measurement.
{"formula": "Ca3PdPt", "space_group": "P2_1/c", "property": "electric field gradients and quadrupole couplings", "method": {"name": "r²SCAN", "program": "our DFT code", "known_error": "These runs use's own PAW data, which differ from the ground state's."}, "notes": ["The gradients are for atoms at rest. Vzz is the tensor's principal value of largest size. A coupling is the size of eQVzz/h, for the isotope's tabulated quadrupole moment Q (Stone, IAEA, INDC(NDS)-0833, 2021). A site's number counts its element's sites in the structure's order.", "Spin–orbit coupling is left out, which can move the gradients at and beside Pt. In our tests it moved some heavy elements' by next to nothing, and Bi's in Bi₂Se₃ by over half.", "We haven't compared a gradient at Pt with measurement, so the known error doesn't cover it."], "caution": "Some of these results are doubtful; see the notes after them.", "values": {"sites": {"Ca1": {"Vzz_1e21_V_per_m2": 2.15, "asymmetry": 0.36, "isotope": "43Ca", "quadrupole_coupling_size_MHz": 2.12, "highest_NQR_line_MHz": 0.449}, "Ca2": {"Vzz_1e21_V_per_m2": 2.58, "asymmetry": 0.38, "isotope": "43Ca", "quadrupole_coupling_size_MHz": 2.55, "highest_NQR_line_MHz": 0.537}, "Ca3": {"Vzz_1e21_V_per_m2": 1.42, "asymmetry": 0.84, "isotope": "43Ca", "quadrupole_coupling_size_MHz": 1.4, "highest_NQR_line_MHz": 0.278}, "Pd": {"Vzz_1e21_V_per_m2": -6.12, "asymmetry": 0.34, "isotope": "105Pd", "quadrupole_coupling_size_MHz": 97.6, "highest_NQR_line_MHz": 28.6}, "Pt": {"Vzz_1e21_V_per_m2": -15.5, "asymmetry": 0.89, "Vzz_axis": "towards a neighbouring Pt"}}}, "structure": {"cell": {"a": 8.938, "b": 7.473, "c": 8.222, "beta": 107.02}, "sites": [["Ca", "4e", 0.0548, -0.0004, 0.2126], ["Ca", "4e", 0.2864, 0.155, 0.6093], ["Ca", "4e", 0.3511, 0.6914, 0.4899], ["Pd", "4e", 0.4152, 0.0353, 0.3246], ["Pt", "4e", 0.0602, 0.6736, 0.0265]], "relaxed_in": "r²SCAN", "starting_structure": "a calculated one from the Alexandria database"}, "ground_state": {"method": "r²SCAN", "program": "our DFT code", "energy_above_hull_meV_per_atom": 35, "magnetic_order": "none"}, "notes_on_the_results": {"notes": ["By Löwdin's projections in our DFT code, Pt's d orbitals hold 9.24 electrons, and dxy + dx²−y² − (dxz + dyz)/2 − dz² is +0.03, with z along the axis of Vzz. These counts move charge from anions to cations, so they compare only between sites with like neighbours, and to about 0.03 electron. A positive imbalance makes Vzz more positive, but uneven p orbitals, which aren't counted, often outweigh it.", "The gradient at Pd and Pt is what is left of large parts that cancel. In our repeats of gradients over 0.3 × 10²¹ V/m² that passed our other checks, our DFT code's and VASP's sizes differed by over a quarter at 3 of 36 sites of Pd.", "At Ca1, Ca2, Ca3 and Pd, a coarser mesh of k-points may change the gradient by up to a quarter, or by 0.04 × 10²¹ V/m² where it is small.", "Where the asymmetry is near 1, Vzz's sign and axis say little."]}, "run_times": {"this_property": ["Our DFT code, r²SCAN single point with electric field gradients (20 atoms, 392 k-points): 93 s on 16 vCPUs (Intel Xeon).", "Our DFT code, r²SCAN single point with electric field gradients on a coarser k-mesh as a check (20 atoms, 180 k-points): 4.2 min on 4 vCPUs (Intel Xeon).", "Our DFT code, r²SCAN single point (20 atoms, 180 k-points): 52 s on 16 vCPUs (Intel Xeon).", "Together these used 55 vCPU-minutes."]}}